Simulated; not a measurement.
{"formula": "RbSr2Nb3O10", "space_group": "P4/mmm", "property": "phonon spectrum", "method": {"name": "harmonic phonons by finite displacements in r²SCAN", "program": "Our DFT code for the forces and phonopy 4.13 for the interpolation, with our own scripts for the force constants and sums", "known_error": "In our tests of r²SCAN, 11 of 136 crystals with a measured structure had an imaginary mode, and in 7 crystals whose lowest mode was at 20i to 73i cm⁻¹, VASP's lay within 9 cm⁻¹ of it."}, "notes": ["The force constants are from frozen waves at 8 distinct wavevectors, on a superlattice that is at least 11 Å across.", "The LO–TO splitting is from Born charges and ε∞ found by perturbation theory in our DFT code with r²SCAN.", "The zone's boundary is listed only where a wave doubles the cell.", "The dispersion's lines are in the reciprocal axes of the conventional cell, and run from Γ up to the wave that doubles the primitive cell. A point with * is interpolated, which is least sure for the lowest branches, and can make a real mode imaginary. At ζ = 0 the longitudinal modes have their shift for that direction.", "A negative frequency is an imaginary one.", "The remaining notes are on the crystal's structure and ground state.", "The gap in r²SCAN is typically 20 to 30% too narrow, by our tests."], "caution": "Some of these results are doubtful; see the notes after them.", "structure": {"cell": {"a": 3.933, "c": 15.24}, "sites": [["Rb", "1a", 0, 0, 0], ["Sr", "2g", 0, 0, 0.3543], ["Nb", "1d", 0.5, 0.5, 0.5], ["Nb", "2h", 0.5, 0.5, 0.2135], ["O", "2e", 0, 0.5, 0.5], ["O", "2h", 0.5, 0.5, 0.098], ["O", "2h", 0.5, 0.5, 0.372], ["O", "4i", 0, 0.5, 0.2407]], "relaxed_in": "r²SCAN", "starting_structure": "a measured one from the Crystallography Open Database"}, "values": {"has_imaginary_modes": true, "most_imaginary_frequency_cm-1": -178, "most_imaginary_at": "M", "highest_frequency_cm-1": 947, "optical_frequencies_at_gamma_cm-1": [-35, -35, 38, 38, 54, 54, 56, 87, 87, 98, 119, 119, 132, 132, 150, 167, 176, 180, 180, 198, 198, 209, 209, 214, 214, 232, 232, 236, 302, 302, 302, 302, 400, 434, 464, 535, 535, 537, 537, 611, 611, 636, 724, 899, 946], "frequencies_at_zone_boundary_cm-1": {"M": [-178, -80, -80, 40, 70, 70, 98, 98, 122, 123, 125, 125, 141, 141, 144, 144, 149, 149, 160, 182, 230, 230, 241, 339, 339, 349, 349, 352, 352, 365, 365, 408, 421, 421, 428, 428, 457, 458, 496, 496, 527, 581, 636, 777, 803, 892, 902, 947], "A": [-178, -78, -78, 40, 71, 71, 91, 91, 122, 123, 126, 126, 137, 137, 144, 144, 156, 156, 168, 174, 229, 229, 241, 341, 341, 347, 347, 352, 352, 365, 365, 408, 421, 421, 428, 428, 457, 458, 496, 496, 528, 581, 636, 777, 803, 891, 903, 947], "X": [-66, 30, 45, 79, 87, 88, 90, 93, 98, 103, 105, 118, 118, 135, 147, 149, 158, 184, 198, 198, 202, 221, 246, 272, 277, 280, 298, 322, 339, 341, 341, 350, 359, 371, 400, 413, 468, 478, 499, 501, 548, 596, 599, 739, 759, 882, 893, 902], "R": [-56, 30, 45, 78, 80, 85, 87, 93, 102, 103, 105, 110, 119, 128, 139, 160, 176, 181, 194, 196, 212, 215, 241, 272, 278, 280, 298, 323, 341, 341, 343, 350, 359, 367, 404, 411, 468, 478, 499, 501, 549, 596, 598, 739, 760, 880, 897, 900], "Z": [-35, -35, 8, 8, 34, 34, 41, 57, 57, 66, 86, 86, 105, 120, 120, 132, 132, 152, 175, 175, 180, 180, 199, 199, 208, 208, 214, 214, 232, 232, 236, 301, 302, 302, 302, 416, 463, 464, 535, 535, 537, 537, 611, 611, 724, 743, 939, 946]}, "dispersion_cm-1": {"(ζ, 0, 0)": {"ζ = 0": [-35, 0, 0, 0, 38, 38, 54, 54, 56, 83, 87, 95, 98, 119, 119, 132, 138, 150, 167, 176, 180, 198, 198, 209, 209, 214, 214, 231, 233, 236, 301, 302, 302, 302, 400, 406, 434, 464, 535, 537, 537, 571, 611, 636, 724, 808, 899, 946], "ζ = 1/4*": [33, 44, 55, 59, 70, 76, 82, 85, 97, 113, 117, 117, 119, 143, 153, 158, 167, 173, 178, 182, 206, 209, 210, 224, 237, 248, 264, 280, 301, 305, 308, 327, 330, 349, 380, 392, 439, 457, 526, 526, 571, 598, 612, 699, 753, 867, 890, 922], "ζ = 1/2": [-66, 30, 45, 79, 87, 88, 90, 93, 98, 103, 105, 118, 118, 135, 147, 149, 158, 184, 198, 198, 202, 221, 246, 272, 277, 280, 298, 322, 339, 341, 341, 350, 359, 371, 400, 413, 468, 478, 499, 501, 548, 596, 599, 739, 759, 882, 893, 902]}, "(ζ, ζ, 0)": {"ζ = 0": [-35, 0, 0, 0, 38, 38, 54, 54, 56, 83, 87, 95, 98, 119, 119, 132, 138, 150, 167, 176, 180, 198, 198, 209, 209, 214, 214, 231, 233, 236, 301, 302, 302, 302, 400, 406, 434, 464, 535, 537, 537, 571, 611, 636, 724, 808, 899, 946], "ζ = 1/4": [-38, 43, 57, 58, 72, 82, 94, 95, 98, 110, 115, 129, 141, 146, 147, 152, 162, 176, 197, 207, 212, 227, 268, 268, 274, 276, 285, 293, 297, 315, 324, 342, 347, 384, 405, 405, 441, 452, 520, 521, 559, 598, 637, 745, 782, 890, 896, 915], "ζ = 1/2": [-178, -80, -80, 40, 70, 70, 98, 98, 122, 123, 125, 125, 141, 141, 144, 144, 149, 149, 160, 182, 230, 230, 241, 339, 339, 349, 349, 352, 352, 365, 365, 408, 421, 421, 428, 428, 457, 458, 496, 496, 527, 581, 636, 777, 803, 892, 902, 947]}, "(0, 0, ζ)": {"ζ = 0": [-35, -35, 0, 0, 0, 38, 38, 54, 54, 87, 87, 87, 98, 119, 119, 132, 132, 150, 175, 176, 180, 180, 198, 198, 209, 209, 214, 214, 233, 233, 236, 301, 302, 302, 302, 416, 463, 464, 535, 535, 537, 537, 611, 611, 724, 743, 939, 946], "ζ = 1/4*": [-35, -35, 5, 5, 25, 36, 36, 56, 56, 77, 87, 87, 102, 119, 119, 132, 132, 151, 175, 176, 180, 180, 199, 199, 208, 208, 214, 214, 232, 232, 236, 301, 302, 302, 302, 416, 463, 464, 535, 535, 537, 537, 611, 611, 724, 743, 939, 946], "ζ = 1/2": [-35, -35, 8, 8, 34, 34, 41, 57, 57, 66, 86, 86, 105, 120, 120, 132, 132, 152, 175, 175, 180, 180, 199, 199, 208, 208, 214, 214, 232, 232, 236, 301, 302, 302, 302, 416, 463, 464, 535, 535, 537, 537, 611, 611, 724, 743, 939, 946]}}, "density_of_states": {"bin_width_cm-1": 50, "percent_of_modes": [4, 11, 14, 9, 10, 6, 10, 5, 4, 3, 5, 3, 2, 0, 1, 3, 0, 3, 3], "percent_imaginary": 1.9}, "mean_frequency_cm-1": null, "zero_point_energy_meV_per_atom": null, "vibrational_entropy_J_per_K_mol_atoms": null, "isochoric_heat_capacity_J_per_K_mol_atoms": null}, "ground_state": {"method": "r²SCAN", "program": "our DFT code", "energy_above_hull_meV_per_atom": 0, "magnetic_order": "none"}, "notes_on_the_results": {"notes": ["There are imaginary modes at 8 of the 8 wavevectors that were calculated. The lowest calculated mode is 178i cm⁻¹ at M. It has 100% of its kinetic energy on O, and moves the atoms mostly perpendicular to c. O moves furthest. So the crystal would distort at 0 K, unless zero-point motion prevents it. Heat can make such a structure stable, which harmonic phonons can't show.", "The optical frequencies at Γ are without the shift of the longitudinal modes, which takes none above the highest.", "The sums over the modes don't count as values, since they need every mode to be real. With every imaginary mode, which is 1.9% of all, taken as a real one of the same size, the sums over the zone give a mean frequency of 315 cm⁻¹, a zero-point energy of 58.5 meV per atom, and at 298 K an entropy of 25.2 and a heat capacity of 20.0 J/(K·mol of atoms). The lowest gap in the spectrum runs from 478 to 496 cm⁻¹."]}, "run_times": {"this_property": ["Our DFT code, r²SCAN single point (16 atoms, 128 k-points): 16 s on 4 vCPUs (AMD EPYC).", "Our DFT code, r²SCAN single point, 66 runs: from 10 s (16 atoms, 128 k-points) to 59 s (64 atoms, 32 k-points) on 16 vCPUs (AMD EPYC), summing to 29 min.", "Our DFT code, r²SCAN DFPT permittivity and Born charges with their ground state (16 atoms, 64 k-points, further k-points of its own for the field's response): 56 s on 4 vCPUs (AMD EPYC).", "phonopy, phonon spectrum and thermal properties from given force constants (16 atoms): 2 s on 4 vCPUs (AMD EPYC).", "phonopy, phonon density of states from given force constants (16 atoms): 2 s on 4 vCPUs (AMD EPYC).", "phonopy, phonon dispersion from given force constants (16 atoms): 1 s on 4 vCPUs (AMD EPYC).", "Together these used 7.8 vCPU-hours."]}}